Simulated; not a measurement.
{"formula": "InTeF", "space_group": "P2_1/m", "property": "band gap under pressure", "method": {"name": "r²SCAN+rVV10, from cells of slightly less and more volume with the shape and atoms relaxed, at 0 K", "program": "dft", "known_error": "In our tests of r²SCAN on nine mostly stiff crystals without moments, the gap's dE/d ln V was on average 1.0 eV from the measured one and its dE/dP 7 meV per GPa, though a soft crystal's error per GPa can be many times that."}, "notes": ["Its molecules, chains or layers are only weakly bound to one another, so the modulus, and any slope per GPa, is rough.", "The slopes leave out spin–orbit coupling, which can change them.", "The remaining notes are on the crystal's structure and ground state.", "The gap in r²SCAN+rVV10 is typically 20 to 30% too narrow, by our tests."], "structure": {"cell": {"a": 5.853, "b": 4.143, "c": 6.638, "beta": 111.78}, "sites": [["In", "2e", 0.2386, 0.25, 0.4431], ["Te", "2e", 0.6757, 0.25, 0.8186], ["F", "2e", 0.8672, 0.25, 0.3985]], "relaxed_in": "r²SCAN+rVV10", "starting_structure": "a calculated one from the Alexandria database"}, "values": {"gap_slope_with_pressure_meV_per_GPa": -127, "gap_slope_with_log_volume_eV": 2.69, "least_direct_gap_slope_with_log_volume_eV": 1.48, "hydrostatic_bulk_modulus_GPa": 21.1}, "ground_state": {"method": "r²SCAN+rVV10", "program": "dft", "energy_above_hull_meV_per_atom": 56, "band_gap_eV": 1.25, "band_gap_with_spin_orbit_eV": 1.2, "magnetic_order": "none"}, "notes_on_the_results": {"notes": ["With 2% less and more volume (steps of 0.02 in ln V), and the shape and atoms relaxed, the pressure changes by +0.47 and −0.38 GPa, which is a bulk modulus of 21.1 GPa. Each 1% of volume changes a by 0.15%, b by 0.14% and c by 0.68%, and the angles too.", "The r²SCAN+rVV10 gap changes by −54 meV when squeezed and by +54 meV when stretched, so dE/d ln V is 2.69 eV and dE/dP is −127.4 meV per GPa.", "The least direct gap changes by −29 meV when squeezed and by +31 meV when stretched, so its dE/d ln V is 1.48 eV and its dE/dP is −70.3 meV per GPa.", "The remaining notes are on the crystal's structure and ground state.", "The crystal's relaxation began in space group P-1 with 6 atoms in the primitive cell, and ended within 0.03 Å of the higher symmetry of space group P2_1/m."]}, "run_times": {"this_property": ["r²SCAN+rVV10 relaxation in a fixed cell, 11 runs (6 atoms, 280 k-points): from 9 s (1 step) to 21 s (5 steps) on 16 vCPUs (AMD EPYC), summing to 2.6 min.", "r²SCAN+rVV10 single point with band energies, 3 runs (6 atoms, 60 k-points): from 12 s (bands at 96 k-points) to 15 s (bands at 118 k-points) on 4 vCPUs (AMD EPYC), summing to 40 s.", "Together these used 45 vCPU-minutes."]}}